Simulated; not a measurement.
{"material": "CaHfO₃/LaScO₃ on DyScO₃(001)", "family": "junctions of perovskite oxides", "design": {"substrate": "DyScO3", "face": "001", "first": "CaHfO3", "second": "LaScO3"}, "junction": "CaHfO₃/LaScO₃ on DyScO₃(001)", "structure": "perovskite", "substrate": "DyScO₃", "face": "(001)", "method": {"program": "dft", "version": "0.2.0 for most permittivities and relaxations of superlattices", "settings": "PAW at 520 eV. Each layer is relaxed in r²SCAN as a strained bulk crystal. Its band edges are those of a dielectric-dependent hybrid, which is PBE0 with its share of exact exchange set once to the inverse of the layer's electronic permittivity in r²SCAN. r²SCAN adds the shifts from a finer k-mesh and from spin–orbit coupling. The potentials at the atoms of an r²SCAN superlattice line up the two layers, whose middles are held while the interfaces relax, and the barriers are the mean of its two interfaces'."}, "check_against_measurements": {"summary": "The barrier for holes was compared with five measured junctions (Schafranek et al., 2011; Treske et al., 2015; Baniecki et al., 2017; Kim et al., 2019; Hoffmann et al., 2026), which are too few for a verdict. Two of the five are photoemission values that their authors think 0.3 and 0.4 eV too small, and two more junctions were left out since laboratories disagree. Its mean error was 0.58 eV in a value, more than the measured values' mean size of 0.34 eV, and 0.43 eV in a change between two junctions, which beats predicting no change (0.73 eV) only through one of the five. Two barriers calculated as 1.1 eV were measured as 0.16 and 0.30 eV, and one calculated as −0.54 eV as 0.15 eV. HSE06, which hadn't been chosen beforehand, did better on the same five, with 0.37 eV in a value and 0.16 eV in a change. The barrier for electrons did worse than predicting no change, with a mean error of 1.2 eV on six junctions, whose values were derived from valence offsets and gaps, or from tunnelling fits that their authors call underestimates (Kim et al., 2017 and 2019; Cho et al., 2021). Alloys and the gaps are unchecked.", "properties": {"barrier for holes": {"bar": "missed, with too few cases, an error in a change of 0.43 eV, against a bar of 0.35 and 0.73 for predicting no change, and an error in a value of 0.58 eV, against a bar of 0.17", "least_change_taken_as_resolved": "0.75 eV"}}, "failed": {"barrier for electrons": "an error in a change of 0.83 eV, against a bar of 0.13 and 0.27 for predicting no change"}}, "warnings": "An alloy is one small ordered cell, the interfaces are undoped, and the atoms don't vibrate. Whether a layer could be grown, or would relax its strain, separate or take another structure, is untested. Each bulk layer keeps a centre of inversion, so a ferroelectric is calculated unpolarised. The superlattice's free planes can polarise. In five junctions with a titanate, barring their moves in the plane changed the r²SCAN line-up by up to 0.05 eV. Relaxed in the DFT code's r²SCAN, eleven alloys' lattice constants lay from 0.1% below to 0.8% above the interpolated ones, so an alloy's strains can be out by that much. Two B cations in equal amounts are in rock-salt order, whose gap may be far from a random alloy's. The layers share an AO plane at one interface and a BO₂ plane at the other, and the barriers are the mean of the two. Those planes leave no charge even where the cations' valences differ, so any electron gas is left out.", "definitions": "The barrier for electrons is the second layer's conduction edge less the first's, and that for holes is the first's valence edge less the second's. Of the four methods, the last is the result, and the only one that the check against measurements speaks of. The substrate only sets the lattice in the plane. Strain is positive under tension, against a lattice that in an alloy is interpolated linearly between calculated ones.", "barriers_from_the_first_layer_into_the_second_eV": {"r²SCAN": {"electrons": -0.101, "holes": -0.341}, "HSE06": {"electrons": 0.127, "holes": -0.377}, "dielectric-dependent hybrid": {"electrons": -0.011, "holes": -0.545}, "that hybrid with spin–orbit coupling": {"electrons": 0.02, "holes": -0.525}}, "calculated_alignment": "between straddling and staggered, as one barrier is under 0.1 eV", "layers": [{"material": "CaHfO₃", "is_an_ordered_model_of_an_alloy": false, "strains_along_the_cell_vectors_in_the_plane_percent": [-1.31, -1.31], "principal_strains_in_the_plane_percent": [-1.31, -1.31], "strain_along_the_growth_percent": 0.76, "mean_bonds_A": {"Hf–O": 2.072}, "mean_B_O_B_angles_degrees": {"in the plane": 145.7, "across the plane": 146.9}, "electronic_permittivity_r2scan": 4.09, "share_of_exact_exchange": 0.244, "orbitals_of_the_edges_r2scan": {"valence": {"O 2p": 0.98, "Hf 5p": 0.007, "Hf 4f": 0.01}, "conduction": {"O 2p": 0.037, "Hf 5d": 0.962}}, "gap_eV": {"r²SCAN": 4.941, "HSE06": 6.073, "dielectric-dependent hybrid": 6.768, "that hybrid with spin–orbit coupling": 6.717}, "structure_before_relaxing_A": {"symbols": ["O", "O", "O", "O", "O", "O", "O", "O", "O", "O", "O", "O", "Hf", "Hf", "Hf", "Hf", "Ca", "Ca", "Ca", "Ca"], "cell": [[5.567, 0.0, 0.0], [0.0, 5.567, 0.0], [0.0, 0.0, 8.040453]], "positions": [[1.252575, 1.530925, -0.201026], [4.036075, 1.252575, 0.201026], [1.530925, 4.314425, -0.201026], [4.314425, 4.036075, 0.201026], [0.27833, 0.0, 2.010113], [2.50517, 2.7835, 2.010113], [1.252575, 1.530925, 4.221252], [4.036075, 1.252575, 3.819201], [1.530925, 4.314425, 4.221252], [4.314425, 4.036075, 3.819201], [-0.27833, 0.0, 6.03034], [3.06183, 2.7835, 6.03034], [0.0, 0.0, 0.0], [2.7835, 2.7835, 0.0], [0.0, 0.0, 4.020227], [2.7835, 2.7835, 4.020227], [2.7835, 0.0, 2.010113], [0.0, 2.7835, 2.010113], [2.7835, 0.0, 6.03034], [0.0, 2.7835, 6.03034]]}, "structure_after_relaxing_A": {"symbols": ["O", "O", "O", "O", "O", "O", "O", "O", "O", "O", "O", "O", "Hf", "Hf", "Hf", "Hf", "Ca", "Ca", "Ca", "Ca"], "cell": [[5.567, 0.0, 0.0], [0.0, 5.567, 0.0], [0.0, 0.0, 8.037803]], "positions": [[1.092413, 1.688371, 7.600612], [3.875913, 1.095129, 0.43719], [1.691087, 4.471871, 7.600612], [4.474587, 3.878629, 0.43719], [0.562107, 0.201709, 2.009451], [2.221393, 2.985209, 2.009451], [1.092413, 1.688371, 4.456092], [3.875913, 1.095129, 3.581711], [1.691087, 4.471871, 4.456092], [4.474587, 3.878629, 3.581711], [5.004893, -0.201709, 6.028352], [3.345607, 2.581791, 6.028352], [0.0, 0.0, 0.0], [2.7835, 2.7835, 0.0], [0.0, 0.0, 4.018901], [2.7835, 2.7835, 4.018901], [2.840571, -0.255169, 2.009451], [-0.057071, 2.528331, 2.009451], [2.726429, 0.255169, 6.028352], [0.057071, 3.038669, 6.028352]]}}, {"material": "LaScO₃", "is_an_ordered_model_of_an_alloy": false, "strains_along_the_cell_vectors_in_the_plane_percent": [-2.9, -2.9], "principal_strains_in_the_plane_percent": [-2.9, -2.9], "strain_along_the_growth_percent": 2.51, "mean_bonds_A": {"Sc–O": 2.08}, "mean_B_O_B_angles_degrees": {"in the plane": 147.7, "across the plane": 151.8}, "electronic_permittivity_r2scan": 4.66, "share_of_exact_exchange": 0.215, "orbitals_of_the_edges_r2scan": {"valence": {"O 2p": 0.958, "Sc 3p": 0.005, "La 5p": 0.011, "La 5d": 0.019, "La 4f": 0.006}, "conduction": {"O 2p": 0.029, "Sc 3d": 0.633, "La 5d": 0.12, "La 4f": 0.216}}, "gap_eV": {"r²SCAN": 4.498, "HSE06": 5.824, "dielectric-dependent hybrid": 6.212, "that hybrid with spin–orbit coupling": 6.212}, "structure_before_relaxing_A": {"symbols": ["O", "O", "O", "O", "O", "O", "O", "O", "O", "O", "O", "O", "Sc", "Sc", "Sc", "Sc", "La", "La", "La", "La"], "cell": [[5.567, 0.0, 0.0], [0.0, 5.567, 0.0], [0.0, 0.0, 8.25119]], "positions": [[1.252575, 1.530925, -0.206297], [4.036075, 1.252575, 0.206297], [1.530925, 4.314425, -0.206297], [4.314425, 4.036075, 0.206297], [0.278326, 0.0, 2.062798], [2.505174, 2.7835, 2.062798], [1.252575, 1.530925, 4.331892], [4.036075, 1.252575, 3.919298], [1.530925, 4.314425, 4.331892], [4.314425, 4.036075, 3.919298], [-0.278326, 0.0, 6.188393], [3.061826, 2.7835, 6.188393], [0.0, 0.0, 0.0], [2.7835, 2.7835, 0.0], [0.0, 0.0, 4.125595], [2.7835, 2.7835, 4.125595], [2.7835, 0.0, 2.062798], [0.0, 2.7835, 2.062798], [2.7835, 0.0, 6.188393], [0.0, 2.7835, 6.188393]]}, "structure_after_relaxing_A": {"symbols": ["O", "O", "O", "O", "O", "O", "O", "O", "O", "O", "O", "O", "Sc", "Sc", "Sc", "Sc", "La", "La", "La", "La"], "cell": [[5.567, 0.0, 0.0], [0.0, 5.567, 0.0], [0.0, 0.0, 8.310597]], "positions": [[1.124443, 1.661438, 7.885599], [3.907943, 1.122062, 0.424998], [1.659057, 4.444938, 7.885599], [4.442557, 3.905562, 0.424998], [0.506099, 0.13057, 2.077649], [2.277401, 2.91407, 2.077649], [1.124443, 1.661438, 4.580296], [3.907943, 1.122062, 3.730301], [1.659057, 4.444938, 4.580296], [4.442557, 3.905562, 3.730301], [5.060901, -0.13057, 6.232948], [3.289599, 2.65293, 6.232948], [0.0, -0.0, 0.0], [2.7835, 2.7835, 0.0], [-0.0, -0.0, 4.155298], [2.7835, 2.7835, 4.155298], [2.846686, -0.208468, 2.077649], [-0.063186, 2.575032, 2.077649], [2.720314, 0.208468, 6.232948], [0.063186, 2.991968, 6.232948]]}}], "superlattice": {"thicknesses_A": {"CaHfO₃": 22.1, "LaScO₃": 27.0}, "atoms_held": [1, 3, 6, 8, 11, 14, 17, 20, 23, 26, 29, 31, 34, 36, 39, 42, 45, 48, 51, 53, 56, 59, 63, 66, 70, 73, 76, 79, 82, 85, 89, 92, 95, 98, 102, 105, 108, 111, 115, 118], "structure_before_relaxing_A": {"symbols": ["O", "O", "O", "O", "O", "O", "O", "O", "O", "O", "O", "O", "O", "O", "O", "O", "O", "O", "O", "O", "O", "O", "O", "O", "O", "O", "O", "O", "O", "O", "O", "O", "O", "Hf", "Hf", "Hf", "Hf", "Hf", "Hf", "Hf", "Hf", "Hf", "Hf", "Hf", "Ca", "Ca", "Ca", "Ca", "Ca", "Ca", "Ca", "Ca", "Ca", "Ca", "Ca", "O", "O", "O", "O", "O", "O", "O", "O", "O", "O", "O", "O", "O", "O", "O", "O", "O", "O", "O", "O", "O", "O", "O", "O", "O", "O", "O", "O", "O", "O", "O", "O", "O", "O", "O", "O", "O", "O", "O", "Sc", "Sc", "Sc", "Sc", "Sc", "Sc", "Sc", "Sc", "Sc", "Sc", "Sc", "Sc", "Sc", "La", "La", "La", "La", "La", "La", "La", "La", "La", "La", "La", "La", "La"], "cell": [[5.567, 0.0, 0.0], [0.0, 5.567, 0.0], [0.0, 0.0, 49.113398]], "positions": [[1.092413, 1.688371, 48.676208], [1.092413, 1.688371, 7.600612], [1.092413, 1.688371, 15.638415], [3.875913, 1.095129, 8.474993], [3.875913, 1.095129, 16.512796], [1.691087, 4.471871, 48.676208], [1.691087, 4.471871, 7.600612], [1.691087, 4.471871, 15.638415], [4.474587, 3.878629, 8.474993], [4.474587, 3.878629, 16.512796], [0.562107, 0.201709, 2.009451], [0.562107, 0.201709, 10.047254], [0.562107, 0.201709, 18.085057], [2.221393, 2.985209, 2.009451], [2.221393, 2.985209, 10.047254], [2.221393, 2.985209, 18.085057], [1.092413, 1.688371, 4.456092], [1.092413, 1.688371, 12.493895], [1.092413, 1.688371, 20.531698], [3.875913, 1.095129, 3.581711], [3.875913, 1.095129, 11.619514], [3.875913, 1.095129, 19.657317], [1.691087, 4.471871, 4.456092], [1.691087, 4.471871, 12.493895], [1.691087, 4.471871, 20.531698], [4.474587, 3.878629, 3.581711], [4.474587, 3.878629, 11.619514], [4.474587, 3.878629, 19.657317], [5.004893, 5.365291, 6.028352], [5.004893, 5.365291, 14.066155], [3.345607, 2.581791, 6.028352], [3.345607, 2.581791, 14.066155], [3.345607, 2.581791, 22.103958], [-0.0, 0.0, 0.0], [-0.0, 0.0, 8.037803], [-0.0, 0.0, 16.075606], [2.7835, 2.7835, 8.037803], [2.7835, 2.7835, 16.075606], [-0.0, 0.0, 4.018901], [-0.0, 0.0, 12.056704], [-0.0, 0.0, 20.094507], [2.7835, 2.7835, 4.018901], [2.7835, 2.7835, 12.056704], [2.7835, 2.7835, 20.094507], [2.840571, 5.311831, 2.009451], [2.840571, 5.311831, 10.047254], [2.840571, 5.311831, 18.085057], [5.509929, 2.528331, 2.009451], [5.509929, 2.528331, 10.047254], [5.509929, 2.528331, 18.085057], [2.726429, 0.255169, 6.028352], [2.726429, 0.255169, 14.066155], [0.057071, 3.038669, 6.028352], [0.057071, 3.038669, 14.066155], [0.057071, 3.038669, 22.103958], [1.124443, 1.661438, 23.75661], [1.124443, 1.661438, 32.067207], [1.124443, 1.661438, 40.377804], [3.907943, 1.122062, 24.606606], [3.907943, 1.122062, 32.917203], [3.907943, 1.122062, 41.2278], [3.907943, 1.122062, 0.424998], [1.659057, 4.444938, 23.75661], [1.659057, 4.444938, 32.067207], [1.659057, 4.444938, 40.377804], [4.442557, 3.905562, 24.606606], [4.442557, 3.905562, 32.917203], [4.442557, 3.905562, 41.2278], [4.442557, 3.905562, 0.424998], [0.506099, 0.13057, 26.259257], [0.506099, 0.13057, 34.569854], [0.506099, 0.13057, 42.880451], [2.277401, 2.91407, 26.259257], [2.277401, 2.91407, 34.569854], [2.277401, 2.91407, 42.880451], [1.124443, 1.661438, 28.761904], [1.124443, 1.661438, 37.072501], [1.124443, 1.661438, 45.383098], [3.907943, 1.122062, 27.911909], [3.907943, 1.122062, 36.222506], [3.907943, 1.122062, 44.533103], [1.659057, 4.444938, 28.761904], [1.659057, 4.444938, 37.072501], [1.659057, 4.444938, 45.383098], [4.442557, 3.905562, 27.911909], [4.442557, 3.905562, 36.222506], [4.442557, 3.905562, 44.533103], [5.060901, 5.43643, 22.103959], [5.060901, 5.43643, 30.414556], [5.060901, 5.43643, 38.725153], [5.060901, 5.43643, 47.03575], [3.289599, 2.65293, 30.414556], [3.289599, 2.65293, 38.725153], [3.289599, 2.65293, 47.03575], [0.0, 0.0, 24.181608], [0.0, 0.0, 32.492205], [0.0, 0.0, 40.802802], [2.7835, 2.7835, 24.181608], [2.7835, 2.7835, 32.492205], [2.7835, 2.7835, 40.802802], [2.7835, 2.7835, 0.0], [0.0, 0.0, 28.336906], [0.0, 0.0, 36.647503], [0.0, 0.0, 44.9581], [2.7835, 2.7835, 28.336906], [2.7835, 2.7835, 36.647503], [2.7835, 2.7835, 44.9581], [2.846686, 5.358532, 26.259257], [2.846686, 5.358532, 34.569854], [2.846686, 5.358532, 42.880451], [5.503814, 2.575032, 26.259257], [5.503814, 2.575032, 34.569854], [5.503814, 2.575032, 42.880451], [2.720314, 0.208468, 22.103959], [2.720314, 0.208468, 30.414556], [2.720314, 0.208468, 38.725153], [2.720314, 0.208468, 47.03575], [0.063186, 2.991968, 30.414556], [0.063186, 2.991968, 38.725153], [0.063186, 2.991968, 47.03575]]}, "structure_after_relaxing_A": {"symbols": ["O", "O", "O", "O", "O", "O", "O", "O", "O", "O", "O", "O", "O", "O", "O", "O", "O", "O", "O", "O", "O", "O", "O", "O", "O", "O", "O", "O", "O", "O", "O", "O", "O", "Hf", "Hf", "Hf", "Hf", "Hf", "Hf", "Hf", "Hf", "Hf", "Hf", "Hf", "Ca", "Ca", "Ca", "Ca", "Ca", "Ca", "Ca", "Ca", "Ca", "Ca", "Ca", "O", "O", "O", "O", "O", "O", "O", "O", "O", "O", "O", "O", "O", "O", "O", "O", "O", "O", "O", "O", "O", "O", "O", "O", "O", "O", "O", "O", "O", "O", "O", "O", "O", "O", "O", "O", "O", "O", "O", "Sc", "Sc", "Sc", "Sc", "Sc", "Sc", "Sc", "Sc", "Sc", "Sc", "Sc", "Sc", "Sc", "La", "La", "La", "La", "La", "La", "La", "La", "La", "La", "La", "La", "La"], "cell": [[5.567, 0.0, 0.0], [0.0, 5.567, 0.0], [0.0, 0.0, 49.113398]], "positions": [[1.139467, 1.609496, 48.621377], [1.092413, 1.688371, 7.600612], [1.09238, 1.691149, 15.632345], [3.875913, 1.095129, 8.474993], [3.879549, 1.099926, 16.519949], [1.638303, 4.406462, 48.62352], [1.691087, 4.471871, 7.600612], [1.693048, 4.475771, 15.645658], [4.474587, 3.878629, 8.474993], [4.473404, 3.883379, 16.507281], [0.571621, 0.20749, 2.013392], [0.562107, 0.201709, 10.047254], [0.566027, 0.221326, 18.082611], [2.209829, 3.000556, 2.030627], [2.221393, 2.985209, 10.047254], [2.214647, 2.974787, 18.080898], [1.094171, 1.68517, 4.467186], [1.092413, 1.688371, 12.493895], [1.09545, 1.694295, 20.578087], [3.881584, 1.100135, 3.566692], [3.875913, 1.095129, 11.619514], [3.868906, 1.090554, 19.686276], [1.682789, 4.471226, 4.471673], [1.691087, 4.471871, 12.493895], [1.716369, 4.498964, 20.476014], [4.472688, 3.888759, 3.573933], [4.474587, 3.878629, 11.619514], [4.454999, 3.903764, 19.61099], [4.997983, 5.367587, 6.030648], [5.004893, 5.365291, 14.066155], [3.348551, 2.580937, 6.031357], [3.345607, 2.581791, 14.066155], [3.332788, 2.662672, 22.100298], [-0.001061, -0.022939, 0.055396], [0.0, 0.0, 8.037803], [0.000662, 0.004121, 16.072507], [2.7835, 2.7835, 8.037803], [2.783526, 2.783111, 16.073551], [-0.003157, 0.004673, 4.035707], [0.0, 0.0, 12.056704], [-0.00135, -0.002757, 20.086107], [2.776826, 2.786893, 4.00568], [2.7835, 2.7835, 12.056704], [2.789657, 2.786228, 20.093363], [2.850206, 5.299675, 1.997582], [2.840571, 5.311831, 10.047254], [2.84227, 5.304521, 18.084634], [5.510275, 2.544271, 2.010532], [5.509929, 2.528331, 10.047254], [5.510738, 2.537159, 18.07031], [2.720901, 0.261693, 6.030175], [2.726429, 0.255169, 14.066155], [0.056313, 3.03908, 6.030507], [0.057071, 3.038669, 14.066155], [0.056783, 3.008285, 22.279574], [1.134428, 1.64507, 23.761702], [1.124443, 1.661438, 32.067207], [1.123394, 1.662111, 40.381077], [3.888765, 1.092884, 24.573933], [3.907943, 1.122062, 32.917203], [3.908184, 1.119794, 41.22678], [3.867285, 1.040562, 0.359169], [1.674742, 4.447982, 23.830967], [1.659057, 4.444938, 32.067207], [1.660877, 4.445349, 40.379283], [4.440316, 3.90102, 24.630459], [4.442557, 3.905562, 32.917203], [4.444828, 3.903467, 41.226779], [4.5089, 3.83568, 0.36791], [0.497542, 0.131811, 26.267095], [0.506099, 0.13057, 34.569854], [0.503557, 0.125032, 42.876784], [2.287351, 2.895321, 26.268321], [2.277401, 2.91407, 34.569854], [2.282465, 2.911879, 42.875862], [1.128729, 1.65565, 28.770812], [1.124443, 1.661438, 37.072501], [1.127476, 1.651192, 45.359682], [3.907402, 1.113313, 27.922638], [3.907943, 1.122062, 36.222506], [3.909626, 1.112708, 44.537129], [1.663622, 4.441656, 28.75809], [1.659057, 4.444938, 37.072501], [1.658021, 4.439335, 45.364099], [4.449749, 3.896488, 27.919809], [4.442557, 3.905562, 36.222506], [4.448782, 3.898299, 44.539559], [5.079638, 5.351926, 22.100703], [5.062287, 5.433444, 30.417897], [5.060901, 5.43643, 38.725153], [5.079797, 5.443194, 47.054484], [3.291102, 2.65157, 30.418903], [3.289599, 2.65293, 38.725153], [3.288828, 2.645146, 47.025112], [0.00878, -0.007419, 24.194389], [0.0, 0.0, 32.492205], [-0.000697, -0.001255, 40.798327], [2.779171, 2.781084, 24.190939], [2.7835, 2.7835, 32.492205], [2.785427, 2.782453, 40.800847], [2.785017, 2.763446, 0.050957], [0.000359, -0.00307, 28.341441], [0.0, 0.0, 36.647503], [0.006998, -0.007063, 44.942542], [2.788704, 2.776306, 28.34213], [2.7835, 2.7835, 36.647503], [2.785731, 2.780681, 44.958382], [2.845496, 5.347707, 26.268469], [2.846686, 5.358532, 34.569854], [2.846641, 5.355734, 42.877585], [5.512111, 2.573772, 26.257698], [5.503814, 2.575032, 34.569854], [5.509473, 2.57288, 42.876331], [2.730376, 0.220821, 22.252619], [2.721045, 0.206342, 30.413515], [2.720314, 0.208468, 38.725153], [2.725659, 0.214313, 47.016369], [0.064009, 2.990423, 30.413602], [0.063186, 2.991968, 38.725153], [0.053548, 2.973749, 47.011374]]}}, "run_times": ["r²SCAN relaxation of a strained layer in the DFT code, 4 runs (20 atoms): 28 to 106 s each on 16 vCPUs (AMD EPYC, Intel Xeon).", "r²SCAN bands and permittivity of a strained layer in the DFT code, 2 runs (20 atoms): 83 to 102 s each on 16 vCPUs (AMD EPYC, Intel Xeon).", "r²SCAN, HSE06, dielectric-dependent hybrid and spin–orbit levels of a strained layer in the DFT code, 2 runs (20 atoms): 160 to 169 s each on 16 vCPUs (AMD EPYC).", "r²SCAN relaxation of the superlattice (120 atoms): 267 s on 16 vCPUs (AMD EPYC)."]}